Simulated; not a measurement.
{"material": "amorphous Zn₆₉Sn₂₄Al₇ oxide", "nominal_atomic_percent": {"Al": 3.08, "O": 56.04, "Sn": 10.55, "Zn": 30.33}, "how_its_cells_were_made": "The learned potential PET-MAD-S 1.6 cooled 6 melts of about 99 atoms (starting temperature 3100 to 3500 K) at 67 to 230 K/ps, with its pressure corrected to DFT's, to 45% of their starting temperature, and then to 300 K in a few ps. VASP, in r²SCAN+rVV10 without spin, then relaxed each glass's atoms and volume at 0 K. Springs kept the hot anions from pairing. So fast a quench leaves more disorder than a real glass has, and the composition may really crystallise or unmix.", "cell": "Number 2 of 6. One cell's values scatter about the glass's.", "atoms_in_the_cell": {"Al": 2, "O": 55, "Sn": 11, "Zn": 30}, "structure": {"method": "A learned potential's quench, last relaxed in r²SCAN+rVV10 by our DFT code.", "cubic_cell_side_angstrom": 10.546, "positions_angstrom": {"Al": [[3.34, 3.14, 6.91], [8.26, 8.75, 9.82]], "O": [[7.21, 5.09, 6.79], [6.25, 5.35, 1.76], [4.11, 3.86, 2.37], [2.14, 8.34, 0.26], [0.64, 3.35, 0.08], [6.85, 8.13, 8.77], [5.61, 4.86, 9.55], [1.57, 1.04, 5.32], [9.33, 7.99, 8.46], [5.22, 9.91, 4.26], [4.34, 7.31, 8.88], [2.97, 1.9, 8.2], [0.95, 3.7, 2.8], [8.18, 6.23, 10.47], [3.29, 6.92, 2.7], [1.5, 7.09, 7.82], [3.16, 5.03, 0.14], [9.83, 1.63, 3.59], [2.12, 4.32, 7.94], [4.41, 9.72, 1.25], [9.03, 1.2, 0.72], [0.48, 6.23, 0.06], [10.31, 9.65, 6.1], [4.48, 10.09, 8.94], [8.33, 3.4, 9.21], [7.75, 2.35, 6.23], [3.42, 1.82, 0.58], [0.19, 8.87, 3.36], [7.52, 8.63, 0.95], [6.34, 2.42, 0.79], [6.68, 9.91, 6.63], [1.05, 9.88, 8.67], [0.94, 0.68, 1.32], [6.7, 2.42, 3.56], [5.37, 7.59, 6.04], [6.08, 1.9, 8.6], [2.69, 9.58, 3.46], [8.26, 7.72, 5.8], [9.86, 5.21, 8.09], [8.23, 10.46, 9.07], [4.62, 4.28, 7.3], [9.33, 6.86, 2.69], [3.57, 1.45, 3.27], [8.14, 9.72, 3.78], [10.42, 1.83, 8.27], [9.12, 3.99, 1.41], [3.19, 9.47, 6.51], [0.91, 6.84, 5.21], [4.41, 1.82, 5.94], [5.38, 4.67, 4.67], [10.32, 3.99, 5.82], [6.19, 7.48, 3.29], [2.51, 3.8, 5.46], [9.9, 9.04, 0.13], [8.24, 4.76, 3.75]], "Sn": [[0.93, 5.38, 6.73], [7.2, 3.87, 5.08], [3.5, 0.24, 4.95], [10.35, 2.33, 1.73], [2.79, 0.24, 1.75], [5.24, 8.72, 7.68], [7.61, 1.65, 9.94], [6.72, 8.71, 4.85], [0.63, 7.95, 9.49], [9.65, 4.83, 10.13], [7.55, 6.84, 1.83]], "Zn": [[0.49, 0.65, 6.98], [7.95, 1.02, 3.75], [3.96, 8.63, 10.27], [3.87, 3.35, 4.22], [0.17, 10.53, 4.28], [9.68, 7.7, 4.52], [10.0, 5.03, 3.02], [8.48, 6.51, 7.37], [0.9, 2.87, 4.68], [3.66, 5.4, 8.82], [1.8, 7.79, 3.55], [9.38, 9.08, 1.99], [4.55, 8.61, 2.83], [7.34, 3.71, 2.11], [6.45, 3.84, 8.18], [5.28, 5.75, 6.3], [2.32, 6.52, 0.97], [4.97, 4.3, 0.65], [2.76, 10.51, 8.14], [2.42, 3.61, 1.27], [1.37, 8.48, 6.47], [5.14, 2.0, 2.25], [4.81, 5.73, 3.1], [8.65, 9.4, 7.16], [6.41, 6.49, 9.54], [10.34, 0.32, 9.91], [4.46, 1.53, 9.57], [6.16, 1.26, 6.71], [9.29, 3.19, 7.36], [1.43, 2.79, 9.01]]}}, "density": {"method": "The volume that VASP's r²SCAN+rVV10 gave after the learned potential's quench.", "known_error": "It was 4% from the measured density (root mean square) in 45 oxide glasses and dense films.", "g_per_cm3": 5.95}, "thermal_conductivity": {"method": "Calculated by the harmonic theory of Allen and Feldman, in r²SCAN+rVV10 without spin, by our plane-wave PAW DFT code. That relaxed the cell's atoms again at its volume, to 0.003 eV/Å, and found its force constants by perturbation theory, at 500 eV and Γ. They were interpolated to 4×4×4 wavevectors, with the long-ranged forces of the Born charges. A mode's diffusivity sums its couplings to the others by the heat flux, and we gave that sum's delta function a Gaussian's standard deviation of 1 meV, which is four spacings of the lower half of the modes. The modes have Bose–Einstein statistics, and the structure is frozen at every temperature. Anharmonicity, the long free paths of sound waves, any electrons' heat and a film's interfaces are left out.", "known_error": "It usually reads low, and it failed its check on films. For about 55 bulk oxide glasses at room temperature, it gave a median 0.8 of the measured value, and 0.65 to 1.1 for eight in ten. About a quarter of those were measured as diffusivities, which we multiplied by our own heat capacities. For 19 oxide and nitride films the median was 0.8 too, but that range was 0.5 to 1.6, and it predicted the changes between one laboratory's films no better than assuming none. In–Zn and In–Ga–Zn oxides read 0.45 to 0.75, and no oxide of Hf or Zr could be checked. Other temperatures are nearly unchecked, and the cold values can be much lower still, as Si₃N₄'s was at 100 K.", "at_300_k_w_per_m_k": 0.829, "along_x_y_and_z_at_300_k_w_per_m_k": [0.81, 0.808, 0.868], "by_temperature_w_per_m_k": {"100 K": 0.456, "150 K": 0.606, "200 K": 0.71, "250 K": 0.78, "300 K": 0.829, "400 K": 0.887, "500 K": 0.918, "600 K": 0.937}}, "dielectric_response": {"method": "Perturbation theory in r²SCAN+rVV10 by our DFT code, on a shifted 2×2×2 mesh, with the ions' part from the harmonic modes at Γ. One soft mode can dominate that part in a cell.", "known_error": "These weren't themselves checked against measurements. In 356 oxide cells both constants were a median 2% above those of a method in VASP, whose static constant erred by about 25% against measured oxides. That one was 1.6 to 1.8 times too high for five of nine films with much La or Zr, and only 0.4 to 0.6 of the four highest measured constants, those of Nb₂O₅, SrTa₂O₆, LaLuO₃ and a bismuth borate.", "electronic_dielectric_constant": 4.26, "static_dielectric_constant": 14.8, "mean_born_charges_e": {"Al": 2.9, "O": -2.06, "Sn": 3.94, "Zn": 2.14}}, "notes_on_the_results": {"remarks": ["1 of the 6 melts showed Bragg peaks at first, and ended amorphous only when cooled again, faster."]}, "run_times": ["r²SCAN+rVV10 relaxation, perturbation theory with a field and Allen–Feldman sums in our DFT code (98 atoms): 642 s on 16 vCPUs (AMD EPYC)."]}